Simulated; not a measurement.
{"formula": "Cs3RhCl7", "space_group": "P4/mbm", "property": "relaxed structure and formation energy", "method": {"name": "r²SCAN+rVV10", "program": "dft"}, "notes": ["A learned potential took the relaxation's first steps, and DFT finished it. No distortion of lower symmetry was looked for, except any that an order of spins or orbitals brings, so the crystal may be unstable against one.", "The hull is built from a list of measured and predicted phases of these elements, in the same method. Most of those were relaxed by a learned potential and then loosely by DFT, which in a few left the potential's cell as it was.", "In our tests the cohesive energies of 22 transition metals missed by 0.4 eV per atom on average, and a compound carries its elements' errors in proportion.", "A label such as Cs1 counts that element's sites, in the structure's order.", "The formation energy is relative to bcc Cs, fcc Rh and Cl₂ molecules.", "Our list of phases has no other structure of this formula, so none was compared.", "Its gap is called direct or indirect in the zone of the magnetic cell, which is twice as large as the crystal's primitive cell and folds its bands.", "Without a U, the gap in r²SCAN+rVV10 of a compound with moments on an open d shell can be several times too narrow.", "The calculation leaves out spin–orbit coupling, which is strong on Rh, and can change or remove the moments, and with them the order and any gap.", "r²SCAN+rVV10 can choose the wrong magnetic order, or give one to a crystal that really has none."], "values": {"formation_energy_eV_per_atom": -1.677, "energy_above_hull_meV_per_atom": 32, "cohesive_energy_eV_per_atom": 3.25, "band_gap_eV": 0.16, "gap_is_direct": true, "least_direct_gap_eV": 0.16, "density_g_per_cm3": 3.64, "volume_Å3_per_atom": 31.06, "magnetic_order": "antiferromagnetic", "kind_of_order_is_decided_in_this_method": true, "net_moment_μB_per_formula_unit": 0.0, "dimensions_of_bonding": 3, "is_polar": false, "nearest_neighbours_Å": {"Rh–Cl": 2.31, "Cs–Cl": 3.41}, "neighbours": {"Cs1": "6 Cl (2 at 3.54 and 4 at 3.65 Å) [CsCl₆ octahedron; 8 more Cl at 4.25 Å]", "Cs2": "10 Cl at 3.41 to 3.61 Å", "Rh": "6 Cl (4 at 2.31 and 2 at 2.35 Å) [RhCl₆ octahedron]", "Cl1": "6 Cs (2 at 3.54 and 4 at 3.61 Å)", "Cl2": "1 Rh at 2.35 Å and 4 Cs (2 at 3.55 and 2 at 3.65 Å)", "Cl3": "1 Rh at 2.31 Å and 3 Cs (1 at 3.41 and 2 at 3.54 Å)"}, "lowest_mixture_of_other_formulas": [{"formula": "Cs2RhCl6", "space_group": "Fm-3m", "share_of_atoms": 0.818, "formation_energy_eV_per_atom": -1.568, "structure_is_by_analogy": true}, {"formula": "CsCl", "space_group": "Pm-3m", "share_of_atoms": 0.182, "formation_energy_eV_per_atom": -2.341, "structure_is_from": "the Materials Project"}], "energy_above_that_mixture_meV_per_atom": 32}, "structure": {"cell": {"a": 9.82, "c": 7.085}, "sites": [["Cs", "2a", 0, 0, 0], ["Cs", "4h", 0.1793, 0.6793, 0.5], ["Rh", "2d", 0, 0.5, 0], ["Cl", "2b", 0, 0, 0.5], ["Cl", "4g", 0.1692, 0.6692, 0], ["Cl", "8k", 0.3824, 0.8824, 0.23]], "relaxed_in": "r²SCAN+rVV10", "before_relaxation": {"source": "a calculated one from the Alexandria database", "space_group": "P4/mbm", "cell": {"a": 10.134, "c": 7.286}, "sites": [["Cs", "2a", 0, 0, 0], ["Cs", "4h", 0.1789, 0.6789, 0.5], ["Rh", "2d", 0, 0.5, 0], ["Cl", "2b", 0, 0, 0.5], ["Cl", "4g", 0.1642, 0.6642, 0], ["Cl", "8k", 0.3847, 0.8847, 0.2281]]}}, "notes_on_the_results": {"on_the_method": {"known_error": "On compounds with a large volume per atom in our tests, it missed measured formation enthalpies by 0.06 eV per atom and volumes by 1.7% on average. Its competing phases and elements may have used any of our builds. Put on one zero, their energies agreed within 0.13 meV per atom in nine of ten, but about one magnetic run in fifty ended in another state."}}, "run_times": {"relaxation_and_ground_state": ["The learned potential PET-MAD, first guess at the structure, which DFT may not use (22 atoms): 11 s on 4 vCPUs (Intel Xeon).", "r²SCAN+rVV10 single point, 2 runs (22 atoms): 30 s (54 k-points, light settings) and 48 s (16 k-points, spin-polarised) on 4 vCPUs (Intel Xeon).", "r²SCAN+rVV10 single point, 13 runs (spin-polarised): from 13 s (22 atoms, 54 k-points, light settings) to 97 s (44 atoms, 64 k-points) on 16 vCPUs, summing to 7.1 min.", "r²SCAN+rVV10 relaxation (22 atoms, 54 k-points, spin-polarised, 4 steps): 22 s on 16 vCPUs (AMD EPYC).", "r²SCAN+rVV10 single point with band energies, 2 runs (44 atoms, 64 k-points, spin-polarised): 4.0 min (bands at 46 k-points) and 4.7 min (bands at 24 k-points) on 16 vCPUs (Intel Xeon).", "Together these used 4.4 vCPU-hours."]}}